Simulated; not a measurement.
{"formula": "C8H10BrNO", "space_group": "P-1", "property": "lattice thermal conductivity", "of": {"temperature_K": 300}, "method": {"name": "the phonons' Boltzmann equation with three-phonon, four-phonon and isotope scattering, and wave-like tunnelling between branches, on forces from r²SCAN+rVV10", "program": "The DFT code, phono3py 4.13 and FourPhonon 1.3, with our own scripts for the force constants", "known_error": "In our tests near 300 K, some in PBEsol, crystals that were too anharmonic for this method or had imaginary modes came out at 0.3 to 4 times the measured value."}, "notes": ["Wavevectors q are in the reciprocal axes of the conventional cell.", "The remaining notes are on the crystal's structure and ground state.", "In a crystal of molecules, the gap in r²SCAN+rVV10 was typically 35 to 45% narrower than by G₀W₀ in our tests."], "caution": "Some of these results are doubtful; see the notes after them.", "structure": {"cell": {"a": 5.027, "b": 9.127, "c": 9.268, "alpha": 77.19, "beta": 87, "gamma": 72.96}, "sites": [["C", "2i", 0.0803, 0.066, 0.2636], ["C", "2i", 0.0811, 0.8029, 0.3842], ["C", "2i", 0.1232, 0.1884, 0.7154], ["C", "2i", 0.1276, 0.9263, 0.8344], ["C", "2i", 0.1359, 0.6464, 0.9636], ["C", "2i", 0.1827, 0.9309, 0.3723], ["C", "2i", 0.2292, 0.0555, 0.8237], ["C", "2i", 0.2469, 0.7834, 0.9503], ["H", "2i", 0.0905, 0.3186, 0.0268], ["H", "2i", 0.0569, 0.4246, 0.7026], ["H", "2i", 0.1604, 0.1653, 0.2581], ["H", "2i", 0.1593, 0.6983, 0.47], ["H", "2i", 0.1823, 0.6023, 0.8618], ["H", "2i", 0.2333, 0.5548, 0.058], ["H", "2i", 0.3152, 0.3488, 0.5978], ["H", "2i", 0.3404, 0.9249, 0.4506], ["H", "2i", 0.3678, 0.31, 0.7845], ["H", "2i", 0.3892, 0.0507, 0.8996], ["O", "2i", 0.4346, 0.7793, 0.0324], ["N", "2i", 0.2262, 0.3248, 0.7019], ["Br", "2i", 0.3584, 0.3933, 0.3466]], "relaxed_in": "r²SCAN+rVV10", "starting_structure": "a measured one from the Crystallography Open Database"}, "values": {"conductivity_W_per_m_K": null}, "ground_state": {"method": "r²SCAN+rVV10", "program": "dft", "energy_above_hull_meV_per_atom": 156, "magnetic_order": "none"}, "notes_on_the_results": {"notes": ["The conductivity isn't settled, since the calculation gives its phonons a mean width of 18.9% of their frequencies, counting none as over 100%, which is too wide for the method, whose limit is 8%. That width may be the method's error, since the crystal has stiff bonds, with phonons up to 3251 cm⁻¹, and where such bonds swing, as in a molecular ion, this method can overstate four-phonon scattering. Without four-phonon scattering, whose calculated rates are unsure once they are so high, the mean width would be 2.8%. The fitted force constants give no imaginary phonon.", "The mesh of phonons is too coarse for it. Much of the heat would pass by tunnelling between modes, which this method overestimates in a crystal of weakly bound layers, chains or molecules. The solution itself came to 1.93 W/(m K), as a mean over directions. That and the figures below may be far off, and count as no values. In our tests, crystals that were too anharmonic mostly came out at 0.4 to 0.9 times their measured conductivities, but CuI at 4 times. The force constants were fitted to the forces in 142 randomly displaced supercells, with Born charges found by perturbation theory with r²SCAN.", "By direction, the solution came to 1.92 W/(m K) along a, 1.81 along b and 2.00 along c, and its principal values are 1.26, 1.88 and 2.66. The lowest lies 46° from the normal to b and c. The lowest isn't settled, since much of it is tunnelling between modes, which this method overestimates across weakly bound layers or chains. The middle principal value, 1.88, may be too high, since 68% of it is tunnelling between modes, which this method overestimates across weakly bound chains or molecules.", "The heat capacity is 1.61 MJ/(m³ K). In displacements as large as classical thermal motion's, the cubic forces are 13% of the harmonic ones. The strongest bonds set that figure, which says little of a loosely held atom. Over all the modes, most of which carry little heat, the phonons' widths are on average 18.9% of their frequencies, and would be 2.8% without four-phonon scattering. Four-phonon collisions make 23% of the scattering of those that carry the heat.", "Half of the heat is carried by phonons below 32 cm⁻¹, and nine tenths below 65, in a spectrum that reaches 3251 and whose widest gap runs from 1690 to 2898. Half is carried by free paths of over 13 nm, in modes that hold 0.49% of the heat capacity. Half is carried by phonons that are faster than 2.4 km/s, and half by those that live longer than 5.4 ps. These medians follow whichever modes still carry the heat, so more scattering can raise them.", "By frequency, 11% of the heat is carried below 20 cm⁻¹, and from there, in steps of 10 cm⁻¹, the shares are 19, 43, 9, 6, 4, 2 and 1%, with 5% above 90. By branch, counted from the lowest at each wavevector, the first 6 carry 29, 26, 29, 4, 3 and 2%, and the other 120 together 8%.", "These are the 8 modes with the largest shares of the heat on this mesh of 175 wavevectors, each with its number of equivalent wavevectors, its frequency, speed and lifetime, and their joint share: branch 3 at q = (0, 0, 1/5), ×2, 32 cm⁻¹, 4.8 km/s, 13 ps, 10.3%; branch 3 at q = (0, 1/5, 0), ×2, 34 cm⁻¹, 4.4 km/s, 11 ps, 7.8%; branch 2 at q = (1/7, 1/7, 0), ×2, 26 cm⁻¹, 2.5 km/s, 11 ps, 3.2%; branch 3 at q = (0, 1/5, 1/5), ×2, 32 cm⁻¹, 3.5 km/s, 7.5 ps, 3.2%; branch 1 at q = (0, 1/5, 0), ×2, 13 cm⁻¹, 2.3 km/s, 16 ps, 3.1%; branch 1 at q = (0, 2/5, 1/5), ×2, 32 cm⁻¹, 3.7 km/s, 7.6 ps, 2.9%; branch 1 at q = (0, 0, 1/5), ×2, 15 cm⁻¹, 2.2 km/s, 16 ps, 2.6%; branch 2 at q = (0, 1/5, 0), ×2, 23 cm⁻¹, 2.8 km/s, 8.4 ps, 2.4%. The modes nearest Γ also stand for the longer waves that the mesh misses, so their shares, and those of the lowest frequencies, depend on the mesh. The four-phonon rates are sampled at random, so the lifetime and share of a mode that is scattered mostly that way can be far off.", "It would be 19% higher without four-phonon scattering, the same with one isotope of each element, and the same by relaxation times. Tunnelling between modes gives 72% of it, or 1.4 W/(m K), which is left out of the shares of the heat above. Our own correction for the longest sound waves, which phono3py's mesh samples poorly, gives 6% of the conductivity. In grains of 100 nm, whose walls scatter every phonon, it is 1.83 W/(m K), or 95% as much. That includes 1.4 W/(m K) of tunnelling, which was calculated again with the walls' scattering added to the modes' widths. Of the heat in those grains, tunnelling aside, half is carried below 34 cm⁻¹ and nine tenths below 68, and the lowest three branches carry 80%. Tunnelling isn't calculated again for the mean values without four-phonon scattering and with one isotope of each element, but is held at 1.4 W/(m K).", "By the fitted force constants, the lowest optical mode at Γ is 55 cm⁻¹, with 77% of its kinetic energy on Br and 14% on C; and the lowest mode of the waves that double the cell, at q = (0, 1/2, 1/2), is 20 cm⁻¹, with 45% of its kinetic energy on C and 36% on Br. Under 40 cm⁻¹ the fit can be off by tens of cm⁻¹, and can hide a weak instability. A mode can be low because its atoms are heavy, so these shares needn't show which atom is held most loosely.", "At 300 K its phonons are strongly damped. Heat then also shifts their frequencies, which is left out, and can change the value by a third or more. The widths and the four-phonon share may be too high, and the conductivity too low, since the crystal has stiff bonds, with phonons up to 3251 cm⁻¹, and where such bonds swing, as in a molecular ion, this method can overstate four-phonon scattering. Hydrogen's zero-point motion is large, and its effect on the force constants is left out. In our test, r²SCAN gave LiH 1.5 times its measured conductivity, and NaH 3 times a pressed pellet's.", "In its harmonic spectrum, by frozen waves, a mode at Γ or on the zone's boundary is too soft, beside the calculation's noise, to be sure of its frequency or that it's real.", "The remaining notes are on the crystal's structure and ground state.", "Its volume ends 6% smaller than in the measured structure from which it began. The calculation leaves out thermal and zero-point expansion."]}, "run_times": {"this_property": ["Drawing of randomly displaced supercells: 11 s on 4 vCPUs (AMD EPYC).", "r²SCAN+rVV10 single point, 146 runs: from 4 s (126 atoms, 4 k-points) to 50 s (210 atoms, 4 k-points) on 16 vCPUs, summing to 27 min.", "r²SCAN DFPT permittivity and Born charges with their ground state (42 atoms, 48 k-points, further k-points of its own for the field's response): 16 s on 16 vCPUs (AMD EPYC).", "phono3py and FourPhonon, phonon Boltzmann transport with three-phonon scattering and randomly sampled four-phonon processes, after a fit of force constants to given forces (42 atoms, 175 three-phonon q-points): 77 min on 16 vCPUs (AMD EPYC).", "Together these used 28 vCPU-hours."]}}